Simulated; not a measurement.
{"formula": "Cs2PaBr5F", "space_group": "I4mm", "property": "refractive index and optical absorption", "method": {"name": "r²SCAN+rVV10 by independent particles, moved to HSE06's gap, without excitons, local fields, phonons or spin–orbit coupling", "program": "dft", "known_error": "We have no test on magnets, and in our tests on 54 other crystals with direct gaps over 1.2 eV, it missed the refractive index measured below the gap by 3% on average."}, "notes": ["Spin–orbit coupling, which is left out, splits a partly filled f shell, and may change the gap and this spectrum markedly.", "The onsets share the error of HSE06's gap. We have no test on such magnets, and in our tests on four magnetic dioxides of actinides HSE06 missed the measured gap by 0.3 eV on average.", "Coordinates of k are in the reciprocal axes of the conventional cell.", "The remaining notes are on the crystal's structure and ground state.", "Few compounds of Pa have been made, so a missing competing phase is likelier than usual.", "A partly filled 5f shell has several states in r²SCAN, and a calculation can end in one that is up to 0.1 eV per atom above the lowest, with another gap and another ranking of the magnetic orders.", "r²SCAN puts the filled 5f levels of protactinium too high and the empty ones too low, so the real gap may be much wider than r²SCAN's, as it was by 1.5 to 2 eV in our tests of three dioxides.", "With spin–orbit coupling a gap in r²SCAN+rVV10 is usually too narrow, so it needn't be nearer the real one than the gap without.", "r²SCAN+rVV10 can choose the wrong magnetic order, or give one to a crystal that really has none."], "caution": "Some of these results are doubtful; see the notes after them.", "structure": {"cell": {"a": 7.875, "c": 10.557}, "sites": [["Cs", "4b", 0, 0.5, 0], ["Pa", "2a", 0, 0, 0.245], ["Br", "2a", 0, 0, 0.5095], ["Br", "8c", 0.2534, 0.2534, 0.2509], ["F", "2a", 0, 0, 0.0477]], "relaxed_in": "r²SCAN+rVV10", "starting_structure": "a calculated one from the Alexandria database"}, "values": {"refractive_index_at_long_wavelengths": 1.7, "electronic_permittivity": 2.88, "refractive_index_at_589_nm": 1.72, "refractive_index_at_589_nm_by_polarisation": {"across c": 1.73, "along c": 1.7}, "birefringence_at_long_wavelengths": 0.023, "birefringence_at_589_nm": 0.025, "abbe_number": 42, "onset_of_direct_absorption_at_1_per_μm_eV": 4.42, "onset_above_band_gap_eV": 1.1, "onset_of_direct_absorption_at_10_per_μm_eV": 6.39, "direct_absorption_at_589_nm_per_μm": 0, "efficiency_of_an_ideal_solar_cell_0.5_μm_thick_by_direct_absorption_percent": 0.1}, "ground_state": {"method": "r²SCAN+rVV10", "program": "dft", "energy_above_hull_meV_per_atom": 39, "magnetic_order": "ferromagnetic", "kind_of_order_is_decided_in_this_method": false}, "notes_on_the_results": {"notes": ["Every transition is moved up by 2.08 eV, which makes the least direct gap 3.33 eV, as in HSE06. That is also its band gap, to within 0.02 eV.", "The transition across r²SCAN+rVV10's least direct gap, at the zone-boundary point k = (0.5, 0, 0.5), is forbidden or nearly so: its Kane energy 2|p|²/m is under 0.01 eV. No transition at that point up to 3.0 eV higher has a mean Kane energy of 1 eV.", "Direct absorption that is under 1 per μm, but can still matter in a thick piece, begins at the least direct gap of 3.33 eV.", "Some polarisation reaches 1 per μm at 4.23 eV, and each has done so by 4.93 eV. But they don't all reach it at once until 6.07 eV. By axis, it is first reached at 4.92 eV across c and 4.23 eV along c.", "Up to 10 eV, the mean ε₂, smoothed by 0.1 eV, has peaks of 0.23 at 5.1 eV, 1.7 at 6.7 eV and 2.6 at 8.3 eV.", "The shift exceeds the gap that it corrects, so the strength of the absorption near the edge is uncertain. Where that absorption is strong, the index is uncertain too, even at long wavelengths. In a magnet one shift for all transitions is crude, and those within an ion's own shell, which colour many such crystals, are missing. With Pa, spin–orbit coupling could lower the edge by anything from almost nothing to about 1.2 eV, and no value from this spectrum is corrected for that. If p, d or f levels of Pa form a band edge, spin–orbit coupling mixes them, which can brighten a weak or forbidden transition, though not one that parity forbids, and can shrink the spread between polarisations. r²SCAN+rVV10 misplaces the f levels of Pa, so the transitions from or to them are unreliable.", "The remaining notes are on the crystal's structure and ground state.", "The ground state's moments on protactinium are the spins alone, without the orbital moments that spin–orbit coupling brings. The real moments on protactinium, and their order, may be quite different, or they may vanish.", "The magnetic order is undecided, since the lowest states are too close to rank with confidence. The spins lie 7.7 Å or more apart and hardly couple, so they would be paramagnetic at all but the lowest temperatures.", "The gap depends on the order: in r²SCAN+rVV10 and on the same k-points, another state, with opposed spins and no net moment, has a gap that is 0.06 eV wider."]}, "run_times": {"this_property": ["HSE06 single point with band energies, 2 runs (9 atoms, 3×3×3 k-mesh, bands at 4 k-points, spin-polarised): 2.0 to 4.4 min each on 16 vCPUs (Intel Xeon).", "PBEsol+U single point, 2 runs (9 atoms, 2×2×2 k-mesh, spin-polarised): 11 to 12 s each on 4 vCPUs (Intel Xeon).", "PBEsol+U search for the lowest filling of the orbitals (9 atoms, 2×2×2 k-mesh, spin-polarised, light settings): 10 s on 4 vCPUs (Intel Xeon).", "r²SCAN+rVV10 single point with independent-particle optics, 2 runs (9 atoms, 128 k-points, spin-polarised): 2.6 min (1 k-point for the optics, 28 empty bands) and 24 min (68 empty bands, k·p interpolation between the k-points) on 4 vCPUs (Intel Xeon).", "Together these used 3.6 vCPU-hours."]}}